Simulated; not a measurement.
{"material": "Fm-3m MgO(100) on Fm-3m HfN(100)", "what": "A dielectric film's permittivity, and the inverse capacitance of its ideal interface, calculated in r²SCAN+rVV10", "check_against_measurements": "The interface capacitance from this method failed its check against measurements, so it is only an ideal, abrupt interface's and shouldn't be taken for a real device's. On six measured capacitors it did worse than guessing, being about 60 m²/F too low for two of amorphous Al₂O₃, for which sapphire stood in, and from 7 too low to 9 too high for the others. The permittivities were far better than guessing, but also missed the bars that were set beforehand: the static one through a few crystals with soft modes, and the electronic one narrowly.", "cell": {"method": "Both lattices are from r²SCAN+rVV10 in VASP, and the electrode is strained to fit the film. This is the pair's smallest fit, whose faces needn't be those that would grow. The learned potential PET-MAD, with D3's dispersion, relaxed 32 placings and chose the endings and how the two lie. r²SCAN+rVV10 in our DFT code then relaxed the stack to 0.01 eV/Å, within any symmetry that it nearly had, and with the electrode's last 3 Å held where that potential left it. The DFT runs have no spin. It wasn't searched for unstable modes, and nothing tests whether the two would react.", "film": {"bulk_lattice_lengths_A": [4.185, 4.185, 4.185], "atoms": 110, "thickness_between_outer_atoms_A": 21.3, "plane_at_the_interface_before_relaxing": "5 Mg and 5 O"}, "electrode": {"bulk_lattice_lengths_A": [4.514, 4.514, 4.514], "atoms": 40, "thickness_between_outer_atoms_A": 9.1, "plane_at_the_interface_before_relaxing": "4 Hf and 4 N", "strain_in_the_plane": "+3.6% and +3.6%"}, "shortest_distance_across": "2.32 Å, from the electrode's N to the film's Mg"}, "definitions": "The permittivity is along the film's normal. For a film of thickness t, 1/C per area is t/(ε ε₀) plus this one interface's inverse capacitance, and a capacitor's other interface adds its own. t counts from where the film would begin if all its atoms had the density of its middle, and each Å by which that plane is moved into the film adds 11.29/ε m²/F. A negative value only means that the film acts thinner than t. The added oxide thickness is the same quantity in Å of SiO₂. The electrode's imperfect screening is included. A small part of that, the Fermi level's rise within its bands, was worked out from its levels outside the program. Here t counts from 1.52 Å above the electrode's highest atom. Our DFT code's own output counts t from the input's dielectric_boundary, midway between the two sides, and lacks that small part, so it prints another value.", "with_relaxed_ions": {"method": "r²SCAN+rVV10, on 4×4 k-points with 0.15 eV of Gaussian smearing. A charged sheet over the film draws in 3×10¹² holes per cm², and the values come from a straight line through the potential's change in the film. The ions relax in its field, at 0 K, with the film free along its normal and in shear but clamped in its plane. In it, freeing the ions lowered the inverse capacitance by over 2 m²/F, which is our sign to check it. Only the small part from the Fermi level's rise is taken from that run. For these values the stack was run again, after a tighter relaxation. That moved atoms up to 0.04 Å from the structure below, and for these values t counts from 1.52 Å above the highest atom under the film. Electrons were tried first, with frozen ions, and gave no value.", "program": "Our DFT code (PAW, with plane waves that fade out by 594 eV)", "known_error": "Untested on this build. The inverse capacitance failed its check. It can also be sensitive to how tightly a stack was relaxed.", "errors_from_the_lines_bend_and_any_leak_alone": {"permittivity": 0.02, "inverse_capacitance_m2_per_F": 0.03}, "static_permittivity": 9.81, "inverse_interface_capacitance_m2_per_F": -0.8, "added_oxide_thickness_A": -0.3}, "with_frozen_ions": {"method": "r²SCAN+rVV10, on 4×4 k-points with 0.15 eV of Gaussian smearing. A charged sheet over the film draws in 3×10¹² holes per cm², and the values come from a straight line through the potential's change in the film. The ions are frozen. Electrons were tried first, with frozen ions, and gave no value.", "program": "Our DFT code (PAW, 500 eV)", "known_error": "The permittivity was 5% too high on average, against 36 measured crystals. This inverse capacitance wasn't compared with measurements. A k-mesh twice as fine moved it by up to 0.3 m²/F on ten electrodes. VASP repeated it within 0.5 on five of the six stacks that had a value in both codes.", "errors_from_the_lines_bend_and_any_leak_alone": {"permittivity": 0.002, "inverse_capacitance_m2_per_F": 0.02}, "electronic_permittivity": 3.02, "inverse_interface_capacitance_m2_per_F": 2.3, "added_oxide_thickness_A": 0.8}, "bulk_crystal": {"method": "The dielectric response of the film's bulk crystal in r²SCAN+rVV10, along the film's normal, at 0 K and in a fixed cell", "program": "our DFT code", "known_error": "Against measurements, the electronic value was 5% too high on average (41 crystals). The static one was a median of 5% off (43), but up to 60% too high where a mode is soft, and over three times too high in rutile.", "pressure_at_this_lattice_GPa": 1.3, "static_permittivity": 9.38, "electronic_permittivity": 3.01}, "structure": {"about": "As relaxed above. The first 110 atoms are the film's.", "cell_in_the_plane_A": [[2.959, 5.918], [-5.918, 2.959]], "symbols": "Mg O Mg O Mg O Mg O Mg O Mg O Mg O Mg O Mg O Mg O Mg O Mg O Mg O Mg O Mg O Mg O Mg O Mg O Mg O Mg O Mg O Mg O Mg O Mg O Mg O Mg O Mg O Mg O Mg O Mg O Mg O Mg O Mg O Mg O Mg O Mg O Mg O Mg O Mg O Mg O Mg O Mg O Mg O Mg O Mg O Mg O Mg O Mg O Mg O Mg O Mg O Mg O Mg O Mg O Mg O Hf N Hf N Hf N Hf N Hf N Hf N Hf N Hf N Hf N Hf N Hf N Hf N Hf N Hf N Hf N Hf N Hf N Hf N Hf N Hf N", "positions_A": "-3.02 3.33 38.65; -1.55 4.81 38.69; -1.55 4.81 36.57; -0.07 3.33 36.57; -3.02 3.33 34.47; -1.55 4.81 34.47; -1.55 4.81 32.37; -3.02 3.33 32.37; -0.07 6.29 30.27; -1.55 4.81 30.27; -1.55 4.81 28.17; -3.02 6.28 28.17; -3.02 3.33 26.07; -1.54 4.80 26.07; -1.54 4.80 23.97; -0.06 3.32 23.96; -3.02 3.32 21.87; -1.54 4.80 21.87; -1.55 4.77 19.75; -3.03 3.32 19.75; -3.02 3.32 17.42; -1.48 4.73 17.58; -3.02 6.29 38.65; -1.55 7.77 38.69; -1.55 7.77 36.57; -0.07 6.29 36.57; -3.02 6.29 34.47; -1.55 7.77 34.47; -1.55 7.77 32.37; -3.02 6.29 32.37; -3.02 3.33 30.27; -1.55 7.76 30.27; -1.55 7.76 28.17; -3.02 9.24 28.17; -3.02 6.28 26.07; -1.55 7.76 26.07; -1.55 7.77 23.97; -0.07 6.28 23.96; -3.01 6.28 21.86; -1.55 7.77 21.87; -1.54 7.80 19.75; -2.99 6.28 19.77; -3.00 6.35 17.71; -1.61 7.84 17.58; 2.89 6.29 38.65; -4.50 4.81 38.69; -4.50 4.81 36.57; -3.02 3.33 36.57; 2.89 6.29 34.47; -4.50 4.81 34.47; -4.50 4.81 32.37; -0.07 0.37 32.37; -3.02 6.29 30.27; -4.50 4.81 30.27; -4.50 4.81 28.17; -0.07 3.33 28.17; -0.07 0.37 26.07; -4.50 4.81 26.07; -4.50 4.81 23.97; -3.02 3.33 23.97; -0.06 0.38 21.86; -4.50 4.81 21.87; -4.47 4.80 19.75; -0.06 0.40 19.77; 2.82 6.31 17.71; -4.43 4.87 17.57; -0.07 3.33 38.65; 1.41 4.81 38.69; 1.41 4.81 36.57; -3.02 6.29 36.57; -0.07 3.33 34.47; 1.41 4.81 34.47; 1.41 4.81 32.37; -0.07 3.33 32.37; -3.02 9.24 30.27; 1.41 4.81 30.27; 1.41 4.81 28.17; -0.07 6.28 28.17; -0.07 3.33 26.07; 1.41 4.81 26.06; 1.41 4.80 23.96; -3.02 6.29 23.96; -0.07 3.31 21.86; 1.41 4.80 21.86; 1.41 4.80 19.80; -0.07 3.29 19.77; 0.00 3.30 17.71; 1.41 4.80 17.82; -0.07 6.29 38.65; -1.55 1.85 38.69; -1.55 1.85 36.57; 2.89 6.29 36.57; -0.07 6.29 34.47; -1.55 1.85 34.47; -1.55 1.85 32.37; -0.07 6.29 32.37; -0.07 3.33 30.27; -1.55 1.85 30.27; -1.55 1.85 28.17; -3.02 3.33 28.17; -0.07 6.28 26.07; -1.55 1.85 26.07; -1.55 1.84 23.97; 2.89 6.29 23.96; -0.08 6.29 21.86; -1.55 1.84 21.87; -1.58 1.85 19.75; -0.10 6.29 19.77; -0.09 6.21 17.71; -1.62 1.78 17.58; -0.80 4.07 6.17; 1.42 4.81 6.00; 1.42 4.81 8.30; -0.80 4.07 8.28; -0.81 4.08 10.50; 1.41 4.81 10.52; 1.44 4.80 12.74; -0.79 4.08 12.74; -0.87 4.22 14.89; 1.40 4.82 14.94; 0.68 7.03 6.17; -0.06 1.85 6.00; -0.06 1.85 8.30; 0.68 7.03 8.28; 0.68 7.04 10.50; -0.07 1.86 10.52; -0.03 1.83 12.74; 0.69 7.03 12.74; -2.13 1.17 14.89; -0.08 1.87 14.99; -3.76 5.55 6.17; -1.54 6.29 6.00; -1.54 6.29 8.30; -3.76 5.55 8.28; -3.76 5.54 10.50; -1.54 6.29 10.52; -1.57 6.30 12.74; -3.77 5.57 12.73; -3.91 5.47 14.89; -1.52 6.29 14.99; -2.28 8.51 6.17; -3.02 3.33 6.00; -3.02 3.33 8.30; -2.28 8.51 8.28; -2.27 8.51 10.50; -3.01 3.33 10.54; -3.05 3.35 12.76; -2.29 8.50 12.73; -2.21 8.36 14.89; -3.01 3.32 15.09"}, "run_times": ["structure search with the learned potential PET-MAD and D3 (150 atoms): 141 s on 16 vCPUs (Intel Xeon).", "r²SCAN+rVV10 relaxation of the stack in our DFT code (150 atoms): 485 s on 32 vCPUs (AMD EPYC).", "r²SCAN+rVV10 gating of the stack with frozen ions in our DFT code, 2 runs (150 atoms): 874 to 977 s each on 16 vCPUs (AMD EPYC).", "r²SCAN+rVV10 gating of the stack with relaxed ions in our DFT code (150 atoms): 2,956 s on 32 vCPUs (AMD EPYC).", "r²SCAN+rVV10 dielectric response of the bulk crystal in our DFT code (2 atoms): 12 s on 16 vCPUs (AMD EPYC).", "r²SCAN+rVV10 gating of the stack with relaxed ions in our DFT code (150 atoms): 5,225 s on 60 vCPUs (Intel Xeon)."]}